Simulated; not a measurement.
{"material": "amorphous SiO₂/largely crystalline HfO₂ with an oxide layer of 50% Nd and 50% Sc", "family": "dipole layers between amorphous silica and largely crystalline hafnia", "design": {"dopant": "Sc", "codopant": "Nd", "share": 50}, "added_cations_1e14_per_cm2": {"Nd": 3.63, "Sc": 3.63}, "method": "Learned potentials made this structure. NEP89 quenched the two films, and PET-MAD relaxed them, and then, with every mass set to 25 u, melted the middle of the stack at 5000 K, held it at 3200 K for 4.5 ps, cooled it to 1400 K in 9 ps and then to 100 K, and relaxed it. r²SCAN in our DFT code at 500 eV (PAW, Γ point, dipole correction) then relaxed it for up to 12 steps, towards 0.12 eV/Å. Atoms tagged 0 stayed where the potentials put them, and those tagged 2 moved as one body. The undoped stacks' and crystalline oxides' values were calculated beforehand in our DFT code, with the same PAW files. A threshold shift is the vacuum step of a blank, which is the same stack with a layer of HfO₂, less this stack's. The learned potential is poor for open 4f shells, so it melted La in place of Nd, and only the DFT relaxation tells the two apart. There Nd is trivalent, with its 4f electrons held in the core, so their levels are left out of the gap.", "check_against_measurements": "This method missed its check: for six elements, differences between mean shifts were 0.32 V off, where 0.25 was allowed and predicting no change gives 0.44. That supports a large change's direction, and not its size. The other quantities are unchecked. No measured shift was compared for Nd. Measured with Sc alone, in other stacks: −0.05 V for a whole film of its oxide, with fixed charge taken out (Adachi et al., ECS Transactions 11(4), 157, 2007).", "limits": "There is no silicon channel, gate metal or fixed charge, and the layer was put at the interface by hand. The potentials have no explicit long-range electrostatics. PET-MAD's energies favour large dipoles more than r²SCAN's do, so it probably exaggerates differences between layers. The slab's free faces can set its gap. The melt's height is fixed by an assumed volume for each oxide, which the added thickness mostly repeats.", "note": "This is one small glass. Its step scatters from glass to glass by 0.6 to 1.2 V, depending on the layer, so only the mean of many is a prediction. A state's shares are as our DFT code divides it among the atoms, and another division would give other shares.", "caution": "Some of these results are doubtful; see the notes after them.", "zero_of_the_shifts": "The blank only adds HfO₂ to HfO₂, which should shift nothing, yet its vacuum step lies 0.26 ± 0.05 V from that of the stack with no layer, for an unknown cause. So the zero of these shifts is unsure by about that much, and those from the blank were mostly more negative than the measured ones.", "threshold_shift_of_all_cells_V": {"mean": -0.433, "standard_error": 0.063, "cells": 128, "mean_from_the_stack_with_no_layer": -0.168}, "r2SCAN": {"vacuum_step_hafnia_less_silica_eV": -0.418, "slab_gap_eV": 3.741, "highest_filled_state_shares": {"Si": 0.0, "O": 0.94, "Hf": 0.06, "Nd": 0.0, "Sc": 0.0}, "lowest_empty_state_shares": {"Si": 0.0, "O": 0.53, "Hf": 0.43, "Nd": 0.02, "Sc": 0.01}, "threshold_shift_V": -0.743, "largest_force_left_eV_per_angstrom": 0.113, "dopants": {"Nd": {"effective_coordination_number": 5.72, "oxygen_bond_angstrom": 2.425, "share_of_its_oxygens_on_Si": 0.5, "share_of_its_oxygens_on_Hf": 0.46}, "Sc": {"effective_coordination_number": 5.32, "oxygen_bond_angstrom": 2.104, "share_of_its_oxygens_on_Si": 0.53, "share_of_its_oxygens_on_Hf": 0.37}}, "Si_O_Si_bridges": 42, "oxygens_on_one_Si": 12, "O_O_bonds": 0}, "structure_from_the_learned_potentials": {"cell_angstrom": [10.5, 10.5, 30.0], "elements": "Si Si O O Si O Si O Si Si O O O O O O Si O O Si O O Si O O O O O Si O O O O Si O O Si Si O O Si O Si Si O O Si Si O O O O O O Si O O O O O O O Si O O Si O Si Si O O Si O O O O O O Hf O Hf O O O Hf O O O O O O O Hf O O Hf O O O Hf O Hf Hf Hf Hf O Hf O Hf Hf O Hf O O O O O Hf O O Hf Hf O O Hf Hf O O O O O O O O O Hf Hf O O O Hf O Hf Hf Nd Nd O O O O O O Sc Nd O O O O O Sc Sc O Nd Sc", "tags": "01010000111000011101111001001111111001100001110001010110001110011110111022211112211121111122122211112122122121122121211221212111121112221121111211111111111111111111", "positions_angstrom": [[4.026, 0.804, 6.443], [5.62, 4.37, 14.152], [7.85, 9.579, 5.597], [9.624, 4.67, 12.611], [6.425, 9.243, 6.354], [7.815, 1.216, 8.811], [9.622, 6.257, 6.272], [5.628, 2.714, 9.09], [4.805, 6.828, 12.198], [2.632, 2.773, 10.995], [1.412, 5.959, 12.448], [0.784, 2.546, 5.752], [5.471, 4.987, 5.803], [0.204, 5.222, 5.572], [9.85, 6.064, 7.891], [6.084, 7.698, 11.552], [7.174, 2.54, 9.499], [1.841, 9.932, 9.826], [6.724, 6.075, 7.864], [7.168, 5.404, 9.231], [10.155, 4.515, 9.939], [3.61, 3.934, 10.485], [10.218, 3.849, 11.392], [9.876, 7.841, 5.925], [8.093, 5.905, 5.762], [4.674, 7.804, 15.964], [2.8, 4.302, 5.691], [1.184, 4.244, 7.765], [7.679, 7.8, 10.953], [7.095, 2.546, 11.096], [1.582, 6.135, 9.6], [2.249, 1.919, 9.689], [6.356, 3.033, 13.531], [4.742, 4.051, 9.368], [5.756, 5.152, 10.004], [3.598, 0.368, 7.976], [8.024, 10.09, 8.72], [1.925, 6.681, 11.113], [7.998, 6.496, 10.062], [4.524, 2.376, 6.287], [1.084, 0.961, 6.055], [5.212, 10.276, 5.97], [9.383, 9.387, 6.167], [9.653, 1.141, 12.332], [9.618, 2.34, 11.256], [3.237, 2.117, 12.324], [1.238, 4.073, 6.153], [2.177, 0.593, 8.765], [4.113, 4.438, 7.944], [5.607, 0.685, 12.345], [6.049, 7.687, 5.956], [3.563, 6.826, 11.154], [2.629, 0.649, 5.574], [7.939, 9.228, 10.142], [6.701, 1.847, 12.477], [6.734, 9.429, 7.957], [9.28, 9.691, 7.772], [1.032, 0.646, 7.643], [7.854, 3.939, 9.0], [1.315, 3.482, 11.632], [0.973, 8.026, 11.231], [10.432, 10.447, 5.474], [4.257, 4.004, 6.386], [8.089, 0.954, 12.888], [0.131, 1.412, 13.577], [1.175, 9.625, 11.274], [10.217, 10.336, 11.519], [0.467, 5.274, 8.785], [3.488, 7.73, 14.891], [8.535, 7.764, 12.297], [2.095, 10.013, 12.54], [6.55, 6.152, 6.27], [5.606, 9.818, 23.715], [8.072, 8.399, 22.372], [3.056, 9.942, 23.828], [1.488, 2.792, 20.11], [4.54, 0.158, 19.16], [0.408, 1.179, 21.898], [1.127, 3.364, 18.188], [0.079, 9.97, 23.871], [9.908, 1.395, 23.518], [10.324, 8.399, 14.251], [0.373, 8.302, 21.901], [10.02, 6.074, 15.265], [9.675, 4.733, 23.385], [2.58, 1.179, 14.861], [5.382, 4.97, 17.693], [2.606, 1.882, 17.756], [5.503, 5.022, 21.707], [0.158, 5.092, 21.587], [3.168, 6.6, 23.755], [8.096, 4.547, 22.201], [2.867, 1.274, 19.675], [0.671, 3.058, 23.664], [8.541, 6.425, 23.846], [6.828, 10.004, 22.145], [6.616, 3.556, 19.556], [2.925, 8.621, 18.15], [5.762, 8.093, 18.44], [3.985, 3.588, 16.931], [5.636, 1.343, 21.909], [4.227, 8.371, 19.699], [4.311, 8.282, 23.266], [2.001, 3.054, 22.139], [7.651, 8.312, 19.121], [2.824, 8.309, 21.852], [1.712, 10.005, 22.221], [4.266, 2.655, 20.091], [4.363, 1.095, 23.519], [1.065, 8.712, 18.949], [0.497, 7.793, 17.166], [9.733, 8.074, 23.423], [0.481, 6.485, 23.727], [5.433, 8.463, 21.502], [2.901, 4.847, 21.911], [9.871, 10.273, 15.796], [5.888, 1.786, 24.526], [4.763, 4.649, 19.743], [7.098, 10.172, 20.104], [8.758, 3.005, 24.227], [7.037, 6.374, 22.328], [9.936, 6.164, 19.907], [8.147, 0.915, 22.797], [3.007, 4.431, 18.49], [4.43, 4.982, 23.42], [9.233, 8.176, 16.048], [7.436, 7.9, 15.225], [7.861, 6.581, 20.387], [1.318, 6.87, 20.03], [3.587, 3.059, 23.589], [4.109, 6.498, 19.974], [2.203, 9.934, 20.237], [9.984, 2.594, 17.311], [5.659, 6.811, 23.702], [2.841, 1.191, 21.997], [1.794, 6.509, 22.157], [6.074, 1.542, 19.436], [2.535, 6.454, 15.157], [6.119, 4.338, 24.206], [5.292, 2.202, 17.439], [9.384, 0.654, 17.513], [8.316, 9.373, 17.54], [1.046, 6.017, 16.413], [6.948, 2.852, 23.287], [7.614, 3.844, 17.519], [4.04, 10.315, 16.685], [5.242, 5.434, 12.923], [1.769, 4.047, 16.304], [9.669, 8.108, 19.496], [4.314, 7.824, 13.423], [8.045, 6.763, 17.58], [6.538, 5.037, 15.308], [10.102, 6.644, 13.167], [6.76, 9.298, 13.617], [5.177, 10.402, 14.769], [0.387, 0.08, 18.579], [0.002, 5.121, 18.26], [4.22, 3.861, 14.878], [2.633, 9.095, 15.042], [3.759, 0.443, 13.37], [6.254, 6.757, 16.59], [7.685, 1.567, 18.183], [1.794, 3.169, 14.065], [0.928, 10.106, 14.45]]}, "structure_after_r2SCAN": {"cell_angstrom": [10.5, 10.5, 30.0], "elements": "Si Si O O Si O Si O Si Si O O O O O O Si O O Si O O Si O O O O O Si O O O O Si O O Si Si O O Si O Si Si O O Si Si O O O O O O Si O O O O O O O Si O O Si O Si Si O O Si O O O O O O Hf O Hf O O O Hf O O O O O O O Hf O O Hf O O O Hf O Hf Hf Hf Hf O Hf O Hf Hf O Hf O O O O O Hf O O Hf Hf O O Hf Hf O O O O O O O O O Hf Hf O O O Hf O Hf Hf Nd Nd O O O O O O Sc Nd O O O O O Sc Sc O Nd Sc", "tags": "01010000111000011101111001001111111001100001110001010110001110011110111022211112211121111122122211112122122121122121211221212111121112221121111211111111111111111111", "positions_angstrom": [[4.026, 0.804, 6.443], [5.819, 4.382, 14.041], [7.85, 9.579, 5.597], [9.708, 4.767, 12.576], [6.425, 9.243, 6.354], [7.815, 1.216, 8.811], [9.622, 6.257, 6.272], [5.628, 2.714, 9.09], [4.957, 6.846, 12.128], [2.684, 2.78, 10.989], [1.6, 5.935, 12.464], [0.784, 2.546, 5.752], [5.471, 4.987, 5.803], [0.204, 5.222, 5.572], [9.85, 6.064, 7.891], [6.213, 7.728, 11.484], [7.188, 2.55, 9.473], [1.872, 9.886, 9.78], [6.724, 6.075, 7.864], [7.207, 5.406, 9.218], [10.202, 4.47, 9.936], [3.607, 3.973, 10.449], [10.296, 3.864, 11.419], [9.876, 7.841, 5.925], [8.093, 5.905, 5.762], [5.118, 7.981, 15.845], [2.8, 4.302, 5.691], [1.184, 4.244, 7.765], [7.802, 7.801, 10.919], [7.206, 2.55, 11.065], [1.597, 6.133, 9.607], [2.253, 1.904, 9.711], [6.514, 3.003, 13.469], [4.765, 4.066, 9.361], [5.796, 5.152, 9.995], [3.598, 0.368, 7.976], [8.024, 10.09, 8.72], [2.045, 6.659, 11.108], [8.075, 6.484, 10.031], [4.524, 2.376, 6.287], [1.084, 0.961, 6.055], [5.212, 10.276, 5.97], [9.383, 9.387, 6.167], [9.81, 1.146, 12.37], [9.707, 2.353, 11.313], [3.386, 2.142, 12.277], [1.238, 4.073, 6.153], [2.177, 0.593, 8.765], [4.113, 4.438, 7.944], [5.79, 0.627, 12.219], [6.049, 7.687, 5.956], [3.682, 6.843, 11.12], [2.629, 0.649, 5.574], [8.019, 9.234, 10.125], [6.862, 1.799, 12.434], [6.734, 9.429, 7.957], [9.28, 9.691, 7.772], [1.032, 0.646, 7.643], [7.869, 3.939, 8.946], [1.391, 3.48, 11.682], [1.091, 8.005, 11.278], [10.432, 10.447, 5.474], [4.257, 4.004, 6.386], [8.238, 0.914, 12.9], [0.329, 1.458, 13.573], [1.299, 9.609, 11.272], [10.361, 10.338, 11.556], [0.467, 5.274, 8.785], [3.844, 7.828, 14.889], [8.661, 7.79, 12.258], [2.298, 10.034, 12.459], [6.55, 6.152, 6.27], [6.172, 9.884, 23.603], [8.638, 8.465, 22.26], [3.623, 10.008, 23.716], [1.967, 2.86, 20.015], [5.014, 0.274, 18.975], [0.974, 1.24, 21.789], [1.518, 3.412, 18.107], [0.646, 10.036, 23.759], [10.474, 1.461, 23.406], [10.604, 8.483, 14.155], [0.93, 8.362, 21.791], [10.367, 6.158, 15.198], [10.241, 4.799, 23.273], [2.848, 1.208, 14.815], [5.774, 5.124, 17.636], [3.04, 1.971, 17.644], [6.052, 5.1, 21.588], [0.722, 5.176, 21.481], [3.734, 6.665, 23.644], [8.662, 4.613, 22.089], [3.333, 1.351, 19.556], [1.238, 3.124, 23.552], [9.107, 6.491, 23.734], [7.394, 10.069, 22.033], [7.044, 3.627, 19.434], [3.39, 8.737, 18.011], [6.23, 8.129, 18.366], [4.358, 3.773, 16.81], [6.202, 1.409, 21.797], [4.676, 8.457, 19.587], [4.877, 8.348, 23.154], [2.567, 3.12, 22.027], [8.112, 8.37, 19.06], [3.39, 8.374, 21.74], [2.279, 10.071, 22.11], [4.715, 2.729, 20.022], [4.929, 1.161, 23.407], [1.523, 8.808, 18.834], [0.916, 7.89, 17.064], [10.299, 8.14, 23.311], [1.047, 6.551, 23.615], [5.976, 8.55, 21.368], [3.468, 4.913, 21.799], [10.301, 10.352, 15.8], [6.455, 1.852, 24.415], [5.199, 4.734, 19.661], [7.603, 10.257, 20.004], [9.325, 3.071, 24.115], [7.603, 6.44, 22.216], [10.455, 6.249, 19.838], [8.713, 0.981, 22.685], [3.409, 4.508, 18.414], [4.997, 5.048, 23.308], [9.589, 8.26, 15.999], [7.804, 7.999, 15.16], [8.386, 6.637, 20.292], [1.828, 6.995, 19.907], [4.153, 3.125, 23.477], [4.562, 6.589, 19.902], [2.731, 9.983, 20.121], [10.319, 2.696, 17.293], [6.226, 6.877, 23.59], [3.407, 1.256, 21.885], [2.36, 6.575, 22.046], [6.529, 1.606, 19.4], [2.954, 6.53, 15.21], [6.685, 4.404, 24.094], [5.707, 2.416, 17.255], [9.796, 0.731, 17.489], [8.743, 9.454, 17.504], [1.38, 6.079, 16.357], [7.514, 2.918, 23.175], [7.813, 3.773, 17.307], [4.291, 10.519, 16.559], [5.453, 5.46, 12.827], [2.114, 4.104, 16.219], [10.144, 8.178, 19.392], [4.56, 7.875, 13.36], [8.474, 6.87, 17.458], [6.731, 5.019, 15.222], [10.296, 6.709, 13.125], [6.879, 9.223, 13.565], [5.451, 10.538, 14.674], [0.832, 0.198, 18.546], [0.497, 5.218, 18.2], [4.393, 3.91, 14.721], [2.97, 9.183, 14.982], [3.993, 0.455, 13.288], [6.639, 6.872, 16.56], [8.019, 1.585, 18.04], [2.046, 3.153, 14.039], [1.221, 10.148, 14.392]]}, "notes_on_the_results": {"known_limit": "Where our DFT code holds a lanthanide's 4f shell in the core, it uses pslibrary's PAW files with an added f projector. That projector was set by agreement with VASP, so a repeat in VASP isn't wholly independent. "}, "run_times": ["melt and quench of 2 cells with the learned potential PET-MAD, 64 runs (164 atoms): 2,202 to 6,378 s each on 4 vCPUs (AMD EPYC, Intel Xeon).", "r²SCAN relaxation in our DFT code, 128 runs (164 atoms): 132 to 704 s each on 16 vCPUs (AMD EPYC, Intel Xeon).", "HSE06 single point in our DFT code, 4 runs (164 atoms): 435 to 778 s each on 16 vCPUs (AMD EPYC)."]}